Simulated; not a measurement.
{"formula": "Ti4GeSi7", "space_group": "P-1", "property": "Bader charges", "method": {"name": "r²SCAN, with Bader's analysis of the density", "program": "our DFT code", "known_error": "In our tests on over 100 crystals, our DFT code's and VASP's mean charges of an element differed by 0.01 e in the median, and by about 0.3 e at most, in perchlorates, where our DFT code's match a calculation with all the electrons."}, "notes": ["Sites are numbered by element in the order of the structure's list, and are given only where an element's atoms differ by 0.05 e or more.", "A Bader charge is not an oxidation state: in a salt it's usually smaller, and in an alloy it also counts how the atoms share the space.", "Our own script averages the atoms' charges, and gives any maximum of the density on a bond between two like atoms of a non-metal or metalloid to those atoms.", "Electrons between the atoms, as in an electride, count as an atom's unless the density has a maximum there."], "values": {"mean_charges_e": {"Ti": 1.26, "Ge": -0.85, "Si": -0.6}, "charges_of_unlike_sites_e": {"Si1": -0.48, "Si2": -0.73, "Si3": -0.48, "Si4": -0.48, "Si5": -0.73, "Si6": -0.8, "Si7": -0.48}, "mean_basin_volumes_Å3": {"Ti": 9.9, "Ge": 18.0, "Si": 16.5}}, "structure": {"cell": {"a": 7.152, "b": 7.91, "c": 7.931, "alpha": 89.77, "beta": 63.2, "gamma": 63.12}, "sites": [["Ti", "2i", 0.0044, 0.2903, 0.4467], ["Ti", "2i", 0.2472, 0.7085, 0.0511], ["Ti", "2i", 0.2579, 0.29, 0.9482], ["Ti", "2i", 0.4922, 0.7085, 0.553], ["Ge", "2i", 0.0746, 0.3806, 0.7202], ["Si", "2i", 0.062, 0.9993, 0.6249], ["Si", "2i", 0.175, 0.6223, 0.7817], ["Si", "2i", 0.1875, -0.0003, 0.8752], ["Si", "2i", 0.3129, 0.9994, 0.1247], ["Si", "2i", 0.3279, 0.3776, 0.2205], ["Si", "2i", 0.4295, 0.6127, 0.2782], ["Si", "2i", 0.4366, 0.0002, 0.3748]], "relaxed_in": "r²SCAN", "starting_structure": "an ordered model of a disordered alloy, made by putting other elements into a structure from the Materials Project or the Crystallography Open Database and relaxing it with the learned potential PET-OMat"}, "ground_state": {"method": "r²SCAN", "program": "our DFT code", "energy_above_hull_meV_per_atom": 21, "magnetic_order": "none"}, "run_times": {"this_property": ["Our DFT code, r²SCAN single point with Bader charges (24 atoms, 294 k-points): 47 s on 16 vCPUs (AMD EPYC)."]}}